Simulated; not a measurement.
{"series": "Metals through monolayer 1T-PtS₂ with one S vacancy in the upper face", "what_changes": "the metal", "about": "These values are gathered from the members' own records, and the series may have further members that aren't given here. A pair of members is compared in the methods that have both. The methods disagree on it if two put it in opposite orders, each by more than any stated margin, and it's otherwise too close to tell if one is within that margin. Signs are counted likewise. A percentage is null where the mean size is within the margin. Agreement between methods doesn't show that they're right.", "quantities": [{"quantity": "the barrier for one neutral atom to pass through, from where it lands on the upper face (0 where it falls into the opening; a low one can hide a deep trap, as it leaves out the energy to get away), in eV", "methods_and_checks": ["Plane-wave PAW DFT in our DFT code, on a neutral, free-standing sheet. r²SCAN+rVV10 (in TaS₂ and NbS₂, rev-vdW-DF2) relaxed the minima and paths, which the learned potential PET-MAD-S 1.6 proposed, and the other functionals are single points at its structures. The barriers are unchecked, as we found no measured one for a metal's passage through a known opening. Against related measurements, mostly on supported sheets or bulk crystals, r²SCAN+rVV10 missed two of our marks. Taking a top under the free atom's energy plus 0.3 eV as passable, it gave 4 of 5 reported outcomes (3 of them inferred with DFT's help), but not the only one that was blocked, Au at bilayer silica. For K on graphene it gave a binding 46% (0.46 eV) stronger, and a height just over 7% lower, than those on graphite, against marks of 25% and 7%. It met our marks on 6 bond lengths in graphene's holes (1.2% off on average; 4 are EXAFS fits of N-doped carbon powders) and on adatoms' sites and magnetism (5 of 6 right, but not Co's site). The search can miss a lower path or minimum. A second one, with other random starts and twice the effort, moved 5 of 58 random cases' barriers by over 0.1 eV: one down by 0.4 eV (53%), and four up by 8 to 14%. Another learned potential led DFT to a barrier over 0.1 eV lower in 2 of 27 (by 4 to 5%), and to such a deeper minimum in 1 of 28 (by 7% of its binding). Cells about twice as large moved 10 barriers by 0.05 eV on average (1.5% of their mean, but 45% of the smallest), and their binding energies by up to 7%, though the cases that depend most on the k-mesh weren't among them. In 4 cases VASP, on the same structures, differed by up to 0.02 eV in the barrier (at most 8%) and up to 0.13 eV in the binding energy (29% of that one)."], "members": [{"member": "Li", "r²SCAN+rVV10": 1.87, "HSE06+rVV10": 1.81, "rev-vdW-DF2": 1.89, "RPBE": 1.94}, {"member": "Na", "r²SCAN+rVV10": 3.39, "HSE06+rVV10": 3.42, "rev-vdW-DF2": 3.23, "RPBE": 3.21}, {"member": "Al", "note": "In r²SCAN+rVV10 the cell's moment is 1 μB at the upper landing and 3 at the top, so the barrier assumes that the spin changes freely on the way. The finer k-mesh moved r²SCAN+rVV10's barrier from 1.72 to 2.21 eV, so it probably depends on the cell's size too.", "r²SCAN+rVV10": 2.21, "HSE06+rVV10": 2.46, "rev-vdW-DF2": 2.23, "RPBE": 2.0}, {"member": "K", "r²SCAN+rVV10": 5.24, "HSE06+rVV10": 5.16, "rev-vdW-DF2": 4.95, "RPBE": 5.13}, {"member": "Ca", "note": "In r²SCAN+rVV10 the cell's moment is 2 μB at the upper landing and 0 at the top, so the barrier assumes that the spin changes freely on the way.", "r²SCAN+rVV10": 2.52, "HSE06+rVV10": 2.76, "rev-vdW-DF2": 2.21, "RPBE": 2.29}, {"member": "Sc", "note": "From below the atom can stop at a height of -1.7 Å, but a way that never rises more than 0.1 eV above that leads on to a minimum that is 0.16 eV lower, in r²SCAN+rVV10 on the coarser k-mesh. So that minimum is taken as the landing. On the way from below the atom meets a trap, out of which it has to climb about 2.2 eV in r²SCAN+rVV10, more than the barrier from that side.", "r²SCAN+rVV10": 1.66, "HSE06+rVV10": 1.68, "rev-vdW-DF2": 1.56, "RPBE": 1.58}, {"member": "Ti", "note": "A trap lies on the path, out of which the atom has to climb about 2.8 eV in r²SCAN+rVV10, more than the barrier from above. On the way from below the atom meets a trap, out of which it has to climb about 2.2 eV in r²SCAN+rVV10, more than the barrier from that side. In r²SCAN+rVV10 the cell's moment is 0 μB at the upper landing and 4 at the top, so the barrier assumes that the spin changes freely on the way. The top is a crossing of two electronic states, and not a smooth saddle. Other functionals would put that crossing elsewhere, so their single points there are probably too low.", "r²SCAN+rVV10": 2.29, "HSE06+rVV10": 2.29, "rev-vdW-DF2": 2.2, "RPBE": 2.01}, {"member": "V", "note": "A trap lies on the path, out of which the atom has to climb about 2.1 eV in r²SCAN+rVV10, more than the barrier from above. On the way from below the atom meets a trap, out of which it has to climb about 2.9 eV in r²SCAN+rVV10, more than the barrier from that side.", "r²SCAN+rVV10": 1.51, "HSE06+rVV10": 1.7, "rev-vdW-DF2": 1.3, "RPBE": 1.35}, {"member": "Cr", "note": "On the way from below the atom meets a trap, out of which it has to climb about 2.8 eV in r²SCAN+rVV10, more than the barrier from that side. In r²SCAN+rVV10 the cell's moment is 4 μB at the upper landing and 2 at the top, so the barrier assumes that the spin changes freely on the way.", "r²SCAN+rVV10": 2.12, "HSE06+rVV10": 2.49, "rev-vdW-DF2": 1.81, "RPBE": 1.94}, {"member": "Mn", "note": "On the way from below the atom meets a trap, out of which it has to climb about 2.2 eV in r²SCAN+rVV10, more than the barrier from that side.", "r²SCAN+rVV10": 1.98, "HSE06+rVV10": 2.09, "rev-vdW-DF2": 1.86, "RPBE": 1.89}, {"member": "Fe", "note": "In r²SCAN+rVV10 the cell's moment is 2 μB at the upper landing and 4 at the top, so the barrier assumes that the spin changes freely on the way.", "r²SCAN+rVV10": 1.79, "HSE06+rVV10": 2.07, "rev-vdW-DF2": 1.77, "RPBE": 1.82}, {"member": "Co", "note": "In r²SCAN+rVV10 the cell's moment is 1 μB at the upper landing and 3 at the top, so the barrier assumes that the spin changes freely on the way.", "r²SCAN+rVV10": 2.05, "HSE06+rVV10": 2.25, "rev-vdW-DF2": 2.04, "RPBE": 2.09}, {"member": "Ni", "note": "In r²SCAN+rVV10 the cell's moment is 0 μB at the upper landing and 2 at the top, so the barrier assumes that the spin changes freely on the way.", "r²SCAN+rVV10": 2.33, "HSE06+rVV10": 2.4, "rev-vdW-DF2": 2.38, "RPBE": 2.38}, {"member": "Zn", "note": "In r²SCAN+rVV10 the cell's moment is 2 μB at the upper landing and 0 at the top, so the barrier assumes that the spin changes freely on the way.", "r²SCAN+rVV10": 1.88, "HSE06+rVV10": 2.12, "rev-vdW-DF2": 1.77, "RPBE": 1.82}, {"member": "Ga", "note": "From above the atom can stop at a height of 2.2 Å, but a way that never rises more than 0.1 eV above that leads on to a minimum that is 0.31 eV lower, in r²SCAN+rVV10 on the coarser k-mesh. So that minimum is taken as the landing. On the way from below the atom meets a trap, out of which it has to climb about 1.7 eV in r²SCAN+rVV10, more than the barrier from that side. The finer k-mesh moved r²SCAN+rVV10's binding energy from 2.99 to 3.25 eV, so it probably depends on the cell's size too.", "r²SCAN+rVV10": 1.73, "HSE06+rVV10": 1.85, "rev-vdW-DF2": 1.66, "RPBE": 1.62}, {"member": "Sr", "note": "In r²SCAN+rVV10 the cell's moment is 2 μB at the upper landing and 0 at the top, so the barrier assumes that the spin changes freely on the way.", "r²SCAN+rVV10": 3.09, "HSE06+rVV10": 2.92, "rev-vdW-DF2": 2.86, "RPBE": 2.94}, {"member": "Y", "note": "A trap lies on the path, out of which the atom has to climb about 2.1 eV in r²SCAN+rVV10, more than the barrier from above. On the way from below the atom meets a trap, out of which it has to climb about 2.0 eV in r²SCAN+rVV10, more than the barrier from that side.", "r²SCAN+rVV10": 1.7, "HSE06+rVV10": 1.87, "rev-vdW-DF2": 1.47, "RPBE": 1.28}, {"member": "Zr", "note": "A trap lies on the path, out of which the atom has to climb about 4.7 eV in r²SCAN+rVV10, more than the barrier from above. On the way from below the atom meets a trap, out of which it has to climb about 3.7 eV in r²SCAN+rVV10, more than the barrier from that side. In r²SCAN+rVV10 the cell's moment is 0 μB at the upper landing and 4 at the top, so the barrier assumes that the spin changes freely on the way.", "r²SCAN+rVV10": 2.83, "HSE06+rVV10": 2.94, "rev-vdW-DF2": 2.61, "RPBE": 2.37}, {"member": "Nb", "note": "A trap lies on the path, out of which the atom has to climb about 3.2 eV in r²SCAN+rVV10, more than the barrier from above. On the way from below the atom meets a trap, out of which it has to climb about 3.1 eV in r²SCAN+rVV10, more than the barrier from that side. In r²SCAN+rVV10 the cell's moment is 1 μB at the upper landing and 3 at the top, so the barrier assumes that the spin changes freely on the way.", "r²SCAN+rVV10": 1.15, "HSE06+rVV10": 1.34, "rev-vdW-DF2": 0.86, "RPBE": 0.6}, {"member": "Mo", "note": "A trap lies on the path, out of which the atom has to climb about 2.7 eV in r²SCAN+rVV10, more than the barrier from above. On the way from below the atom meets a trap, out of which it has to climb about 3.6 eV in r²SCAN+rVV10, more than the barrier from that side. In r²SCAN+rVV10 the cell's moment is 2 μB at the upper landing and 0 at the top, so the barrier assumes that the spin changes freely on the way.", "r²SCAN+rVV10": 1.85, "HSE06+rVV10": 2.22, "rev-vdW-DF2": 1.23, "RPBE": 1.36}, {"member": "Ru", "note": "On the way from below the atom meets a trap, out of which it has to climb about 1.8 eV in r²SCAN+rVV10, more than the barrier from that side. In r²SCAN+rVV10 the cell's moment is 2 μB at the upper landing and 0 at the top, so the barrier assumes that the spin changes freely on the way.", "r²SCAN+rVV10": 2.32, "HSE06+rVV10": 2.65, "rev-vdW-DF2": 1.61, "RPBE": 1.79}, {"member": "Rh", "r²SCAN+rVV10": 2.74, "HSE06+rVV10": 3.12, "rev-vdW-DF2": 2.38, "RPBE": 2.47}, {"member": "Pd", "r²SCAN+rVV10": 3.77, "HSE06+rVV10": 3.96, "rev-vdW-DF2": 3.54, "RPBE": 3.57}, {"member": "Ag", "r²SCAN+rVV10": 3.03, "HSE06+rVV10": 3.26, "rev-vdW-DF2": 2.78, "RPBE": 2.75}, {"member": "Cd", "note": "In r²SCAN+rVV10 the cell's moment is 2 μB at the upper landing and 0 at the top, so the barrier assumes that the spin changes freely on the way.", "r²SCAN+rVV10": 2.2, "HSE06+rVV10": 2.47, "rev-vdW-DF2": 1.93, "RPBE": 2.02}, {"member": "In", "r²SCAN+rVV10": 2.19, "HSE06+rVV10": 2.27, "rev-vdW-DF2": 2.32, "RPBE": 2.55}, {"member": "Sb", "note": "The finer k-mesh moved r²SCAN+rVV10's binding energy from 3.23 to 3.52 eV, so it probably depends on the cell's size too. The finer k-mesh moved r²SCAN+rVV10's barrier from 2.77 to 3.13 eV, so it probably depends on the cell's size too.", "r²SCAN+rVV10": 3.13, "HSE06+rVV10": 3.24, "rev-vdW-DF2": 2.84, "RPBE": 2.66}, {"member": "Cs", "r²SCAN+rVV10": 6.65, "HSE06+rVV10": 6.69, "rev-vdW-DF2": 6.31, "RPBE": 6.09}, {"member": "Hf", "note": "A trap lies on the path, out of which the atom has to climb about 3.8 eV in r²SCAN+rVV10, more than the barrier from above. On the way from below the atom meets a trap, out of which it has to climb about 2.6 eV in r²SCAN+rVV10, more than the barrier from that side. In r²SCAN+rVV10 the cell's moment is 0 μB at the upper landing and 2 at the top, so the barrier assumes that the spin changes freely on the way.", "r²SCAN+rVV10": 2.88, "HSE06+rVV10": 3.07, "rev-vdW-DF2": 2.54, "RPBE": 2.32}, {"member": "Ta", "note": "A trap lies on the path, out of which the atom has to climb about 3.9 eV in r²SCAN+rVV10, more than the barrier from above. On the way from below the atom meets a trap, out of which it has to climb about 1.4 eV in r²SCAN+rVV10, more than the barrier from that side. In r²SCAN+rVV10 the cell's moment is 1 μB at the upper landing and 5 at the top, so the barrier assumes that the spin changes freely on the way. In its deepest minimum the guest has taken the site of one Pt, which it has pushed 2.1 Å away. That minimum still counts, as that atom keeps at least half of its bonds. The finer k-mesh moved r²SCAN+rVV10's barrier from 3.38 to 3.66 eV, so it probably depends on the cell's size too.", "r²SCAN+rVV10": 3.66, "HSE06+rVV10": 3.75, "rev-vdW-DF2": 3.72, "RPBE": 3.69}, {"member": "W", "note": "A trap lies on the path, out of which the atom has to climb about 5.2 eV in r²SCAN+rVV10, more than the barrier from above. On the way from below the atom meets a trap, out of which it has to climb about 3.7 eV in r²SCAN+rVV10, more than the barrier from that side. In r²SCAN+rVV10 the cell's moment is 2 μB at the upper landing and 4 at the top, so the barrier assumes that the spin changes freely on the way.", "r²SCAN+rVV10": 2.66, "HSE06+rVV10": 2.72, "rev-vdW-DF2": 2.63, "RPBE": 2.24}, {"member": "Re", "note": "A trap lies on the path, out of which the atom has to climb about 4.7 eV in r²SCAN+rVV10, more than the barrier from above. On the way from below the atom meets a trap, out of which it has to climb about 5.8 eV in r²SCAN+rVV10, more than the barrier from that side. The program couldn't confirm that the top is a first-order saddle.", "r²SCAN+rVV10": 3.98, "HSE06+rVV10": 4.18, "rev-vdW-DF2": 3.59, "RPBE": 3.16}, {"member": "Ir", "note": "On the way from below the atom meets a trap, out of which it has to climb about 1.8 eV in r²SCAN+rVV10, more than the barrier from that side.", "r²SCAN+rVV10": 2.34, "HSE06+rVV10": 2.59, "rev-vdW-DF2": 2.05, "RPBE": 2.1}, {"member": "Pt", "r²SCAN+rVV10": 3.85, "HSE06+rVV10": 3.98, "rev-vdW-DF2": 3.64, "RPBE": 3.72}, {"member": "Pb", "note": "In r²SCAN+rVV10 the cell's moment is 2 μB at the upper landing and 0 at the top, so the barrier assumes that the spin changes freely on the way. The finer k-mesh moved r²SCAN+rVV10's barrier from 2.63 to 2.91 eV, so it probably depends on the cell's size too.", "r²SCAN+rVV10": 2.91, "HSE06+rVV10": 3.03, "rev-vdW-DF2": 2.63, "RPBE": 2.57}, {"member": "Bi", "note": "The finer k-mesh moved r²SCAN+rVV10's binding energy from 2.93 to 3.23 eV, so it probably depends on the cell's size too. The finer k-mesh moved r²SCAN+rVV10's barrier from 2.90 to 3.15 eV, so it probably depends on the cell's size too.", "r²SCAN+rVV10": 3.15, "HSE06+rVV10": 3.29, "rev-vdW-DF2": 2.84, "RPBE": 2.7}], "agreement": {"margin": 0.1, "all methods": {"on_each_member's_sign": {"agree": 36, "disagree": 0}, "on_each_pair's_order": {"agree": 509, "disagree": 51, "too_close_to_tell": 70}}, "HSE06+rVV10 against r²SCAN+rVV10": {"on_each_member's_sign": {"agree": 36, "disagree": 0}, "on_each_pair's_order": {"agree": 566, "disagree": 5, "too_close_to_tell": 59}, "mean_difference": 0.152, "mean_absolute_difference_as_percent_of_the_mean_size": 6.3, "mean_absolute_difference_in_changes_between_members_as_percent_of_their_mean_size": 13.0}, "rev-vdW-DF2 against r²SCAN+rVV10": {"on_each_member's_sign": {"agree": 36, "disagree": 0}, "on_each_pair's_order": {"agree": 547, "disagree": 19, "too_close_to_tell": 64}, "mean_difference": -0.206, "mean_absolute_difference_as_percent_of_the_mean_size": 8.2, "mean_absolute_difference_in_changes_between_members_as_percent_of_their_mean_size": 17.7}, "RPBE against r²SCAN+rVV10": {"on_each_member's_sign": {"agree": 36, "disagree": 0}, "on_each_pair's_order": {"agree": 535, "disagree": 20, "too_close_to_tell": 75}, "mean_difference": -0.24, "mean_absolute_difference_as_percent_of_the_mean_size": 10.1, "mean_absolute_difference_in_changes_between_members_as_percent_of_their_mean_size": 23.8}}}, {"quantity": "the atom's binding energy in the deepest minimum that was found at the opening with the sheet's atoms in their places, from the free atom (positive where it binds), in eV", "methods_and_checks": ["Plane-wave PAW DFT in our DFT code, on a neutral, free-standing sheet. r²SCAN+rVV10 (in TaS₂ and NbS₂, rev-vdW-DF2) relaxed the minima and paths, which the learned potential PET-MAD-S 1.6 proposed, and the other functionals are single points at its structures. The barriers are unchecked, as we found no measured one for a metal's passage through a known opening. Against related measurements, mostly on supported sheets or bulk crystals, r²SCAN+rVV10 missed two of our marks. Taking a top under the free atom's energy plus 0.3 eV as passable, it gave 4 of 5 reported outcomes (3 of them inferred with DFT's help), but not the only one that was blocked, Au at bilayer silica. For K on graphene it gave a binding 46% (0.46 eV) stronger, and a height just over 7% lower, than those on graphite, against marks of 25% and 7%. It met our marks on 6 bond lengths in graphene's holes (1.2% off on average; 4 are EXAFS fits of N-doped carbon powders) and on adatoms' sites and magnetism (5 of 6 right, but not Co's site). The search can miss a lower path or minimum. A second one, with other random starts and twice the effort, moved 5 of 58 random cases' barriers by over 0.1 eV: one down by 0.4 eV (53%), and four up by 8 to 14%. Another learned potential led DFT to a barrier over 0.1 eV lower in 2 of 27 (by 4 to 5%), and to such a deeper minimum in 1 of 28 (by 7% of its binding). Cells about twice as large moved 10 barriers by 0.05 eV on average (1.5% of their mean, but 45% of the smallest), and their binding energies by up to 7%, though the cases that depend most on the k-mesh weren't among them. In 4 cases VASP, on the same structures, differed by up to 0.02 eV in the barrier (at most 8%) and up to 0.13 eV in the binding energy (29% of that one)."], "members": [{"member": "Li", "r²SCAN+rVV10": 3.01, "HSE06+rVV10": 3.05, "rev-vdW-DF2": 2.77, "RPBE": 2.51}, {"member": "Na", "r²SCAN+rVV10": 2.67, "HSE06+rVV10": 2.69, "rev-vdW-DF2": 2.32, "RPBE": 2.05}, {"member": "Al", "note": "In r²SCAN+rVV10 a minimum with an atom of the sheet out of its place lies 0.84 eV deeper. The finer k-mesh moved r²SCAN+rVV10's barrier from 1.72 to 2.21 eV, so it probably depends on the cell's size too.", "r²SCAN+rVV10": 4.17, "HSE06+rVV10": 4.3, "rev-vdW-DF2": 3.66, "RPBE": 3.01}, {"member": "K", "r²SCAN+rVV10": 3.16, "HSE06+rVV10": 3.16, "rev-vdW-DF2": 2.77, "RPBE": 2.4}, {"member": "Ca", "r²SCAN+rVV10": 4.58, "HSE06+rVV10": 4.53, "rev-vdW-DF2": 3.95, "RPBE": 3.41}, {"member": "Sc", "note": "In r²SCAN+rVV10 a minimum with an atom of the sheet out of its place lies 0.3 eV deeper. In its deepest minimum the guest has taken the site of one Pt, which it has pushed 1.7 Å away. That minimum still counts, as that atom keeps at least half of its bonds.", "r²SCAN+rVV10": 6.27, "HSE06+rVV10": 5.96, "rev-vdW-DF2": 6.0, "RPBE": 5.41}, {"member": "Ti", "note": "In r²SCAN+rVV10 a minimum with an atom of the sheet out of its place lies 1.57 eV deeper. The top is a crossing of two electronic states, and not a smooth saddle. Other functionals would put that crossing elsewhere, so their single points there are probably too low.", "r²SCAN+rVV10": 5.93, "HSE06+rVV10": 5.73, "rev-vdW-DF2": 6.08, "RPBE": 5.2}, {"member": "V", "note": "In r²SCAN+rVV10 a minimum with an atom of the sheet out of its place lies 1.34 eV deeper.", "r²SCAN+rVV10": 4.76, "HSE06+rVV10": 4.4, "rev-vdW-DF2": 4.81, "RPBE": 3.94}, {"member": "Cr", "note": "In r²SCAN+rVV10 a minimum with an atom of the sheet out of its place lies 0.68 eV deeper.", "r²SCAN+rVV10": 3.33, "HSE06+rVV10": 3.23, "rev-vdW-DF2": 3.21, "RPBE": 2.5}, {"member": "Mn", "note": "In r²SCAN+rVV10 a minimum with an atom of the sheet out of its place lies 0.2 eV deeper.", "r²SCAN+rVV10": 4.04, "HSE06+rVV10": 3.67, "rev-vdW-DF2": 3.78, "RPBE": 3.1}, {"member": "Fe", "note": "In r²SCAN+rVV10 a minimum with an atom of the sheet out of its place lies 0.09 eV deeper.", "r²SCAN+rVV10": 4.24, "HSE06+rVV10": 3.73, "rev-vdW-DF2": 4.03, "RPBE": 3.22}, {"member": "Co", "r²SCAN+rVV10": 4.18, "HSE06+rVV10": 3.66, "rev-vdW-DF2": 4.08, "RPBE": 3.23}, {"member": "Ni", "r²SCAN+rVV10": 4.56, "HSE06+rVV10": 3.9, "rev-vdW-DF2": 4.56, "RPBE": 3.69}, {"member": "Zn", "r²SCAN+rVV10": 1.61, "HSE06+rVV10": 1.67, "rev-vdW-DF2": 0.89, "RPBE": 0.28}, {"member": "Ga", "note": "In r²SCAN+rVV10 a minimum with an atom of the sheet out of its place lies 0.24 eV deeper. The finer k-mesh moved r²SCAN+rVV10's binding energy from 2.99 to 3.25 eV, so it probably depends on the cell's size too.", "r²SCAN+rVV10": 3.25, "HSE06+rVV10": 3.37, "rev-vdW-DF2": 2.7, "RPBE": 1.94}, {"member": "Sr", "r²SCAN+rVV10": 4.64, "HSE06+rVV10": 4.53, "rev-vdW-DF2": 3.89, "RPBE": 3.27}, {"member": "Y", "note": "In its deepest minimum the guest has opened a bond of the sheet, and pushed one Pt 1.6 Å from its site. That minimum still counts, as each atom keeps at least half of its bonds.", "r²SCAN+rVV10": 6.82, "HSE06+rVV10": 6.8, "rev-vdW-DF2": 6.48, "RPBE": 5.77}, {"member": "Zr", "note": "In r²SCAN+rVV10 a minimum with an atom of the sheet out of its place lies 1.56 eV deeper. In its deepest minimum the guest has taken the site of one Pt, which it has pushed 2.0 Å away. That minimum still counts, as that atom keeps at least half of its bonds.", "r²SCAN+rVV10": 7.68, "HSE06+rVV10": 7.95, "rev-vdW-DF2": 7.89, "RPBE": 7.04}, {"member": "Nb", "note": "In r²SCAN+rVV10 a minimum with an atom of the sheet out of its place lies 1.54 eV deeper. In its deepest minimum the guest has taken the site of one Pt, which it has pushed 2.0 Å away. That minimum still counts, as that atom keeps at least half of its bonds.", "r²SCAN+rVV10": 6.54, "HSE06+rVV10": 6.51, "rev-vdW-DF2": 7.01, "RPBE": 6.02}, {"member": "Mo", "note": "In r²SCAN+rVV10 a minimum with an atom of the sheet out of its place lies 1.7 eV deeper. In its deepest minimum the guest has taken the site of one Pt, which it has pushed 1.9 Å away. That minimum still counts, as that atom keeps at least half of its bonds.", "r²SCAN+rVV10": 4.09, "HSE06+rVV10": 3.99, "rev-vdW-DF2": 4.66, "RPBE": 3.65}, {"member": "Ru", "r²SCAN+rVV10": 4.96, "HSE06+rVV10": 4.73, "rev-vdW-DF2": 4.81, "RPBE": 3.74}, {"member": "Rh", "r²SCAN+rVV10": 4.82, "HSE06+rVV10": 4.56, "rev-vdW-DF2": 4.77, "RPBE": 3.69}, {"member": "Pd", "r²SCAN+rVV10": 4.76, "HSE06+rVV10": 4.26, "rev-vdW-DF2": 4.21, "RPBE": 3.22}, {"member": "Ag", "r²SCAN+rVV10": 2.82, "HSE06+rVV10": 2.71, "rev-vdW-DF2": 2.32, "RPBE": 1.5}, {"member": "Cd", "r²SCAN+rVV10": 1.22, "HSE06+rVV10": 1.35, "rev-vdW-DF2": 0.51, "RPBE": -0.2}, {"member": "In", "r²SCAN+rVV10": 2.87, "HSE06+rVV10": 2.98, "rev-vdW-DF2": 2.64, "RPBE": 1.96}, {"member": "Sb", "note": "The finer k-mesh moved r²SCAN+rVV10's binding energy from 3.23 to 3.52 eV, so it probably depends on the cell's size too. The finer k-mesh moved r²SCAN+rVV10's barrier from 2.77 to 3.13 eV, so it probably depends on the cell's size too.", "r²SCAN+rVV10": 3.52, "HSE06+rVV10": 3.79, "rev-vdW-DF2": 3.44, "RPBE": 2.42}, {"member": "Cs", "r²SCAN+rVV10": 3.46, "HSE06+rVV10": 3.49, "rev-vdW-DF2": 3.05, "RPBE": 2.55}, {"member": "Hf", "note": "In r²SCAN+rVV10 a minimum with an atom of the sheet out of its place lies 1.74 eV deeper. In r²SCAN+rVV10 a minimum away from the opening lies 0.09 eV deeper. In its deepest minimum the guest has taken the site of one Pt, which it has pushed 2.1 Å away. That minimum still counts, as that atom keeps at least half of its bonds.", "r²SCAN+rVV10": 8.28, "HSE06+rVV10": 8.29, "rev-vdW-DF2": 7.92, "RPBE": 7.19}, {"member": "Ta", "note": "In r²SCAN+rVV10 a minimum with an atom of the sheet out of its place lies 1.61 eV deeper. In r²SCAN+rVV10 a minimum away from the opening lies 0.52 eV deeper. In its deepest minimum the guest has taken the site of one Pt, which it has pushed 2.1 Å away. That minimum still counts, as that atom keeps at least half of its bonds. The finer k-mesh moved r²SCAN+rVV10's barrier from 3.38 to 3.66 eV, so it probably depends on the cell's size too.", "r²SCAN+rVV10": 8.06, "HSE06+rVV10": 8.03, "rev-vdW-DF2": 7.94, "RPBE": 7.13}, {"member": "W", "note": "In r²SCAN+rVV10 a minimum with an atom of the sheet out of its place lies 1.87 eV deeper. In its deepest minimum the guest has taken the site of one Pt, which it has pushed 2.0 Å away. That minimum still counts, as that atom keeps at least half of its bonds.", "r²SCAN+rVV10": 5.83, "HSE06+rVV10": 5.8, "rev-vdW-DF2": 6.23, "RPBE": 5.19}, {"member": "Re", "note": "In r²SCAN+rVV10 a minimum with an atom of the sheet out of its place lies 1.88 eV deeper. In r²SCAN+rVV10 a minimum away from the opening lies 0.13 eV deeper. The program couldn't confirm that the top is a first-order saddle.", "r²SCAN+rVV10": 5.16, "HSE06+rVV10": 5.01, "rev-vdW-DF2": 4.7, "RPBE": 3.7}, {"member": "Ir", "r²SCAN+rVV10": 5.49, "HSE06+rVV10": 5.41, "rev-vdW-DF2": 5.37, "RPBE": 4.18}, {"member": "Pt", "r²SCAN+rVV10": 5.95, "HSE06+rVV10": 5.73, "rev-vdW-DF2": 5.62, "RPBE": 4.48}, {"member": "Pb", "note": "The finer k-mesh moved r²SCAN+rVV10's barrier from 2.63 to 2.91 eV, so it probably depends on the cell's size too.", "r²SCAN+rVV10": 3.71, "HSE06+rVV10": 3.91, "rev-vdW-DF2": 3.48, "RPBE": 2.59}, {"member": "Bi", "note": "The finer k-mesh moved r²SCAN+rVV10's binding energy from 2.93 to 3.23 eV, so it probably depends on the cell's size too. The finer k-mesh moved r²SCAN+rVV10's barrier from 2.90 to 3.15 eV, so it probably depends on the cell's size too.", "r²SCAN+rVV10": 3.23, "HSE06+rVV10": 3.59, "rev-vdW-DF2": 3.23, "RPBE": 2.16}], "agreement": {"margin": 0.1, "all methods": {"on_each_member's_sign": {"agree": 35, "disagree": 1}, "on_each_pair's_order": {"agree": 537, "disagree": 43, "too_close_to_tell": 50}}, "HSE06+rVV10 against r²SCAN+rVV10": {"on_each_member's_sign": {"agree": 36, "disagree": 0}, "on_each_pair's_order": {"agree": 580, "disagree": 11, "too_close_to_tell": 39}, "mean_difference": -0.0889, "mean_absolute_difference_as_percent_of_the_mean_size": 4.1, "mean_absolute_difference_in_changes_between_members_as_percent_of_their_mean_size": 14.2}, "rev-vdW-DF2 against r²SCAN+rVV10": {"on_each_member's_sign": {"agree": 36, "disagree": 0}, "on_each_pair's_order": {"agree": 578, "disagree": 16, "too_close_to_tell": 36}, "mean_difference": -0.219, "mean_absolute_difference_as_percent_of_the_mean_size": 7.1, "mean_absolute_difference_in_changes_between_members_as_percent_of_their_mean_size": 19.1}, "RPBE against r²SCAN+rVV10": {"on_each_member's_sign": {"agree": 35, "disagree": 1}, "on_each_pair's_order": {"agree": 564, "disagree": 15, "too_close_to_tell": 51}, "mean_difference": -1.01, "mean_absolute_difference_as_percent_of_the_mean_size": 22.3, "mean_absolute_difference_in_changes_between_members_as_percent_of_their_mean_size": 18.1}}}]}